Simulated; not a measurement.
{"material": "rutile TiO₂ with 1 Zr for Ti in 8 formula units, as a (101) film clamped to the lattice of IrO₂", "wanted": "its permittivity, soft modes and gap, as a capacitor's dielectric", "series": ["rutile TiO₂ with 1 Zr for Ti in 8 formula units, as a (hkl) film clamped to the lattice of IrO₂: the film's plane changes", "rutile TiO₂ with 1 Zr for Ti in 8 formula units, as a (101) film clamped to the lattice of an electrode: the electrode changes", "rutile TiO₂ with 1 M for Ti in 8 formula units, as a (101) film clamped to the lattice of IrO₂: M changes"], "method": "Plane-wave PAW DFT in VASP 6.6.1 (a patched build, r10 and r13), at 0 K and without spin, in a neutral periodic cell, Ti₇ZrO₁₆. It has a cutoff of 600 eV, mostly the GW potentials, a correction for Pulay stress, and 16 k-points, moved a quarter of a step off Γ. The learned potential PET-MAD searched for distortions from 33 shaken starts, and PBEsol relaxed its lowest 2 minima and went on from the lowest. Each functional relaxed the atoms and the lattice itself, and went on downhill wherever a vibration at Γ was unstable, alone or with a strain, whose stiffness was taken from the learned potential. So only distortions with this cell's period were tried. The film is a bulk cell with no surfaces, which can stretch and shear out of its plane. Its strain is counted from the stress-free cell's lattice in the same functional, with the shear that its dopants' order gives it, and is positive in tension. The electrode gives only its lattice, which is relaxed in that functional without spin. The misfit is between the two crystals' lattices, each averaged to its ideal phase's symmetry. Force constants are by central differences: along all 69 directions in PBEsol, and along the soft and polar ones (12 in r²SCAN+rVV10 and 13 in the LDA) in the others, with PBEsol's between the rest. Optical permittivities and Born charges are by perturbation theory, which VASP doesn't have for meta-GGAs. So each permittivity that is labelled r²SCAN+rVV10 has that functional's structure and forces, but PBEsol's optical part and Born charges on that structure. For fields of 1 MV/cm, the atoms are relaxed at fixed strain under the field's forces on their zero-field Born charges, with the symmetry that the field leaves. Gaps are on a finer mesh through Γ. A hybrid's is for the r²SCAN+rVV10 structure, as PBEsol's gap there plus the hybrid's change from it on a coarse mesh. The dielectric-dependent hybrid is PBE0 with its share of exact exchange set to 1 over PBEsol's mean optical permittivity there. In the LDA the force constants and the relaxations in a field have a real-space grid twice as fine as the structure's, since the force on Zr is sensitive to it.", "definitions": "Permittivities are relative and at fixed strain, for one domain with classical ions at 0 K, and have no part from moving walls, hopping defects or carriers. a, b and c are the conventional axes of the ideal rutile structure, as this cell deforms them. Where it shears them, values along a, b and c are along the three perpendicular directions that lie nearest to them. A mean is a third of the trace. A numerical range is for every force constant being 0.1 eV/Å² stiffer or softer, and a permittivity is given as over a value where a direction that carries a dipole is too flat to resolve. The permittivity between two fields is the change in electric displacement over the change in field, each applied to the relaxed cell. An axis's soft mode is the lowest transverse vibration that gives at least a tenth of the ions' permittivity along it, or else the one that gives most. Where several give about a tenth, a slight change in the forces can change which that is. Even with no strain, a film's plane can split equal vibrations, and so their share. A negative frequency is an imaginary one. A polar distortion is one that allows a polarisation which the ions on their ideal sites wouldn't, and may be only a dopant's off-centring. Shifts are from the nearest ideal sites, less the anions' mean shift. Their polarisation has no part from the electrons, and includes that of the atoms that move around a dopant or vacancy, which isn't ferroelectricity. Space groups hold within 0.012 Å, and coordinations are Hoppe's effective ones. A cell's framework is the bonds of the cations on Ti's sites, up to 1.3 times each one's mean length. The cell counts as its phase while it keeps most of the ideal framework's bonds, gains few others, and keeps roughly its shape, so it may be tilted, distorted, or rebuilt around a dopant.", "known_errors": ["Against measurements, where the first method is judged by marks that were set beforehand. In these checks alone, a cell with any polar distortion counts as having a 1/ε of 0, since none of the measured crystals is ferroelectric.", "1/ε of rutile, anatase, SnO₂ and GeO₂ at room temperature, in r²SCAN+rVV10, PBEsol and the LDA: 7 values are off by a mean 27%, 31% and 21%, or with signs −23%, −31% and −19% (mark 20%). That misses.", "1/ε of rutile, titanates and BaZrO₃ under 50 K, in r²SCAN+rVV10, PBEsol and the LDA: 6 values are off by a mean 32%, 49% and 31%, or with signs −27%, −49% and −2.7% (mark 20%). That misses.", "1/ε between undoped oxides or their axes, in r²SCAN+rVV10, PBEsol and the LDA: 20 changes are off by 23%, 24% and 26% of their mean size (mark 50%); the sign is right in 20, 20 and 20 of 20 (mark 80%). That passes. Scored again afterwards, with each polar cell's own permittivity: 20 changes are off by 24%, 26% and 26% of their mean size; the sign is right in 20, 19 and 20 of 20.", "1/ε with doping or alloying, in rutile, perovskites and MgO, where Al in rutile has only a sign, in r²SCAN+rVV10, PBEsol and the LDA: 7 changes are off by 132%, 122% and 136% of their mean size (mark 50%); the sign is right in 8, 5 and 7 of 10 (mark 80%). That misses. Scored again afterwards, with each polar cell's own permittivity: 7 changes are off by 62%, 72% and 63% of their mean size; the sign is right in 8, 6 and 7 of 10.", "Anatase's soft mode under strain, with no measurement on strained rutile, in r²SCAN+rVV10, PBEsol and the LDA: 3 changes are off by 113%, 121% and 62% of their mean size (mark 50%); the sign is right in 3, 3 and 3 of 3 (mark 100%). That misses.", "SrTiO₃'s permittivity between ±1 MV/cm at room temperature, from a fit that is probably extrapolated, and which of two directions in rutile a field lowers more, in r²SCAN+rVV10, PBEsol and the LDA: 1 value is off by 39%, 54% and 17%, or with signs 39%, 54% and 17% (mark 30%); the sign is right in 1, 1 and 1 of 1 (mark 100%). That misses.", "Undoped oxides' soft modes at room temperature, in r²SCAN+rVV10, PBEsol and the LDA: 11 values are off by a mean 17%, 27% and 15%, or with signs −14%, −27% and −9% (mark 15%). That misses.", "Lattice constants from rutile to RuO₂, IrO₂ and SnO₂, in r²SCAN+rVV10, PBEsol and the LDA: 6 changes are off by 10%, 17% and 16% of their mean size (mark 20%); the sign is right in 6, 6 and 6 of 6 (mark 100%). That passes.", "Undoped oxides' lattice constants at room temperature, in r²SCAN+rVV10, PBEsol and the LDA: 12 values are off by a mean 0.2%, 0.3% and 1.2%, or with signs −0.2%, −0.3% and −1.2% (mark 0.5%). That passes.", "Undoped oxides' optical permittivity, which for the first method is PBEsol's on its structure, in r²SCAN+rVV10, PBEsol and the LDA: 7 values are off by a mean 15%, 16% and 15%, or with signs 15%, 16% and 15% (mark 10%). That misses.", "Undoped oxides' gaps, mostly optical ones, in HSE06, the dielectric-dependent hybrid, r²SCAN+rVV10, PBEsol and the LDA: 18 values are off by a mean 8%, 6%, 29%, 42% and 40%, or with signs −2.6%, 3.0%, −29%, −42% and −40% (mark 10%); 11 changes are off by 38%, 20%, 38%, 48% and 43% of their mean size (mark 50%); the sign is right in 10, 11, 10, 9 and 10 of 11 (mark 80%). That passes.", "Undoped rutile TiO₂ is much too soft here. Its permittivity in r²SCAN+rVV10 is about 270 along a and 440 along c, against a measured 90 and 167 at room temperature, and 115 and 251 at 4 K (Samara and Peercy). So it probably turns polar too readily with strain or dopants. In PBEsol even the stress-free crystal distorts, by its vibration at (½, ½, ¼), which the real one doesn't.", "A ferroelectric cell's permittivity is that of one frozen domain. So a dopant or strain that makes it more polar can lower it here, and yet raise it at room temperature, by bringing the Curie point nearer. No such permittivity has a check against measurements.", "A finer k-mesh moved a soft mode's force constant by up to 0.1 eV/Å² in rutile, anatase and SrTiO₃, which is about 3% of a permittivity of 100, and 30% of one of 1,000. Equivalent axes can differ by as much. Four cases were repeated whole on finer meshes, which moved their gaps by under 1%.", "In the first 63 repeats in Quantum ESPRESSO, with other potentials, PBEsol's 1/ε differed by a median 3%. Soft crystals differed more: KTaO₃'s permittivity was about 330 here and 2,500 there, and BaO's 109 and 75.", "A doped cell is one arrangement, and not an average over them. So the arrangement, and the cell's shape, can decide the sign of a change, and of a trend with the share.", "The learned potential slightly favours polar forms. Of the first 135 cells that were searched again from another seed, two ended lower, by 1 and 4 meV per formula unit. "], "doubts": ["Some of these results are doubtful; see the notes after them."], "principal_static_permittivities": {"r²SCAN+rVV10": [116, 147, 359], "PBEsol": [118, 146, 451]}, "optical_permittivity_along_a_b_c": {"PBEsol on the r²SCAN+rVV10 structure": [7.16, 6.88, 8.17], "PBEsol": [7.07, 6.79, 8.12]}, "normal to the film": {"permittivity_between_fields_of_±1_MV_per_cm": {"r²SCAN+rVV10": 262, "PBEsol": 312}, "polarisation_gained_in_each_field_uC_per_cm2": {"r²SCAN+rVV10": [23.09, 23.09], "PBEsol": [27.57, 27.57]}, "energy_stored_in_each_field_J_per_cm3": {"r²SCAN+rVV10": [8.58, 8.58], "PBEsol": [9.61, 9.61]}}, "its_share_of_the_ions'_permittivity": {"r²SCAN+rVV10": [0.42, 0.34, 0.22], "PBEsol": [0.42, 0.29, 0.39]}, "the_cell's_lowest_and_highest_optical_vibration_per_cm": {"PBEsol": [27, 826]}, "gap_eV": {"r²SCAN+rVV10": 2.34, "PBEsol": 1.97, "HSE06": 3.54, "dielectric-dependent hybrid": 3.2}, "dielectric-dependent_hybrid's_share_of_exact_exchange": 0.135, "space_group": {"r²SCAN+rVV10": "P-1", "PBEsol": "P-1", "LDA": "P-1"}, "a_b_c_A": {"r²SCAN+rVV10": [4.648, 4.474, 3.005], "PBEsol": [4.654, 4.473, 2.996]}, "angles_deg": {"r²SCAN+rVV10": [89.9, 88.7, 90.6], "PBEsol": [89.9, 88.6, 90.7]}, "volume_per_formula_unit_A3": {"r²SCAN+rVV10": 31.24, "PBEsol": 31.17}, "mean_polar_shift_of_Ti_along_a_b_c_A": {"r²SCAN+rVV10": [0.0, 0.0, 0.0], "PBEsol": [0.0, 0.0, 0.0]}, "as_a_film": {"normal_along_a_b_c": [0.54, 0.0, 0.84], "electrode's_a_c_A": {"r²SCAN+rVV10": [4.474, 3.161], "PBEsol": [4.472, 3.154]}, "strain_of_a_c_that_sets_the_plane_percent": {"r²SCAN+rVV10": [-3.28, 5.63], "PBEsol": [-3.49, 5.83]}, "mean_stress_in_the_plane_GPa": {"r²SCAN+rVV10": -6.7, "PBEsol": -6.8}, "energy_over_the_stress-free_cell_meV_per_formula_unit": {"r²SCAN+rVV10": 26.3, "PBEsol": 29.2}}, "what_explains_them_in_r²SCAN+rVV10": {"by_element": {"Ti": {"mean_bond_A": 1.946, "shortest_bond_A": 1.886, "coordination": 5.9, "largest_shift_A": 0.11, "mean_PBEsol_born_charge_along_a_b_c_e": [6.35, 6.01, 7.36]}, "Zr": {"mean_bond_A": 2.06, "shortest_bond_A": 2.035, "coordination": 6.0, "largest_shift_A": 0.0, "mean_PBEsol_born_charge_along_a_b_c_e": [6.28, 5.89, 7.14]}, "O": {"mean_PBEsol_born_charge_along_a_b_c_e": [-3.17, -3.0, -3.67]}}, "framework's_bonds": {"ideal": 48, "lost": 0, "new": 0}, "valence_edge": {"over_the_mean_potential_at_the_oxygen_cores_eV": 122.69, "elements'_shares": {"O": 0.98}}, "conduction_edge": {"over_the_mean_potential_at_the_oxygen_cores_eV": 125.03, "elements'_shares": {"Ti": 0.94}}}, "changes": {"from": "rutile TiO₂ with 1 Zr for Ti in 8 formula units, stress-free", "the gap, in eV": {"r²SCAN+rVV10": 0.0, "PBEsol": -0.02, "HSE06": 0.01, "dielectric-dependent hybrid": -0.03, "methods_agree_on_the_sign": "too close to tell"}}, "r²SCAN+rVV10_structure": {"cell_A": [[4.619, 4.451, -0.16], [4.671, -4.496, -0.161], [-4.988, 0.015, -5.841]], "fractional_positions": {"Ti": "0.3805 0.8952 0.7594; 0.8695 0.3548 0.7406; 0.2502 0.2599 0.5024; 0.6250 0.1250 0.2500; 0.9998 0.9901 0.9976; 0.7528 0.7375 0.5031; 0.4972 0.5125 0.9969", "Zr": "0.1250 0.6250 0.2500", "O": "0.3835 0.1788 0.7468; 0.3631 0.5721 0.7492; 0.0577 0.7694 0.5181; 0.4622 0.7500 0.5218; 0.1121 0.3128 0.2515; 0.1379 0.9372 0.2485; 0.1923 0.4806 0.9819; 0.8665 0.0712 0.7532; 0.8869 0.6779 0.7508; 0.5512 0.2578 0.4942; 0.9446 0.2371 0.4970; 0.6336 0.4301 0.2490; 0.3054 0.0129 0.0030; 0.6988 0.9922 0.0058; 0.6164 0.8199 0.2510; 0.7878 0.5000 0.9782"}}, "notes_on_the_results": {"doubts": ["In PBEsol and the LDA a vibration that carries a dipole is so soft that the static permittivity normal to the film is uncertain by more than 20%.", "The dopants have one of several orientations to the film, the same at every strain. In the stress-free cell, PBEsol's permittivity is 246 normal to this plane, and 246 to 314 over the planes that are equivalent without dopants or distortions."]}, "run_times": ["a search with the learned potential PET-MAD, 3 runs (12 to 24 atoms): 35 to 169 s each on 16 vCPUs (AMD EPYC, Intel Xeon).", "PBEsol relaxation in VASP, 6 runs (12 to 24 atoms): 180 to 317 s each on 16 vCPUs (AMD EPYC, Intel Xeon).", "PBEsol forces on displaced atoms in VASP, 14 runs (24 atoms): 763 to 2,038 s each on 16 vCPUs (AMD EPYC, Intel Xeon).", "r²SCAN+rVV10 relaxation in VASP, 4 runs (12 to 24 atoms): 516 to 1,265 s each on 16 vCPUs (AMD EPYC, Intel Xeon).", "PBEsol permittivity and Born charges by perturbation theory in VASP, 3 runs (24 atoms): 1,004 to 1,139 s each on 16 vCPUs (AMD EPYC).", "r²SCAN+rVV10 forces on displaced atoms in VASP, 9 runs (24 atoms): 390 to 947 s each on 16 vCPUs (AMD EPYC, Intel Xeon).", "r²SCAN+rVV10 relaxation under constant forces in VASP, 3 runs (24 atoms): 1,140 to 1,567 s each on 16 vCPUs (AMD EPYC, Intel Xeon).", "r²SCAN+rVV10 levels on a fine mesh in VASP (24 atoms): 610 s on 16 vCPUs (AMD EPYC).", "PBEsol relaxation under constant forces in VASP (24 atoms): 866 s on 16 vCPUs (AMD EPYC).", "PBEsol levels on a fine mesh in VASP, 3 runs (24 atoms): 229 to 311 s each on 16 vCPUs (AMD EPYC).", "LDA relaxation in VASP, 3 runs (12 to 24 atoms): 389 to 499 s each on 16 vCPUs (AMD EPYC).", "LDA forces on displaced atoms in VASP, 7 runs (24 atoms): 235 to 1,165 s each on 16 vCPUs (AMD EPYC, Intel Xeon).", "LDA permittivity and Born charges by perturbation theory in VASP (24 atoms): 1,156 s on 16 vCPUs (AMD EPYC).", "LDA relaxation under constant forces in VASP (24 atoms): 1,240 s on 16 vCPUs (AMD EPYC).", "LDA levels on a fine mesh in VASP (24 atoms): 187 s on 16 vCPUs (AMD EPYC).", "HSE06 single point in VASP, 2 runs (24 atoms): 707 to 717 s each on 32 vCPUs (AMD EPYC).", "dielectric-dependent hybrid single point in VASP (24 atoms): 420 s on 32 vCPUs (AMD EPYC)."]}